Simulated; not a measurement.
{"formula": "AgAlSe2", "space_group": "P3m1", "property": "lattice thermal conductivity", "of": {"temperature_K": 300}, "method": {"name": "the phonons' Boltzmann equation with three-phonon, four-phonon and isotope scattering, and wave-like tunnelling between branches, on forces from r²SCAN", "program": "The DFT code, phono3py 4.13 and FourPhonon 1.3, with our own scripts for the force constants", "known_error": "In our tests near 300 K, some in PBEsol, crystals that were too anharmonic for this method or had imaginary modes came out at 0.3 to 4 times the measured value."}, "notes": ["The crystal is taken as perfectly ordered, and any mixing of its elements on one kind of site, as in a solid solution, would usually lower the conductivity, and greatly if their masses differ widely.", "An element's sites are numbered in the order in which the structure lists them.", "Wavevectors q are in the reciprocal axes of the conventional cell.", "The remaining notes are on the crystal's structure and ground state.", "r²SCAN puts Cu's and Ag's filled d levels too high, so such a compound's gap is typically 0.6 to 1.1 eV too narrow, and can close."], "caution": "Some of these results are doubtful; see the notes after them.", "values": {"conductivity_W_per_m_K": null}, "structure": {"cell": {"a": 3.724, "c": 7.131}, "sites": [["Ag", "1a", 0, 0, 0], ["Al", "1b", "1/3", "2/3", 0.4596], ["Se", "1a", 0, 0, 0.6438], ["Se", "1c", "2/3", "1/3", 0.2499]], "relaxed_in": "r²SCAN", "starting_structure": "a calculated one from the Alexandria database"}, "ground_state": {"method": "r²SCAN", "program": "dft", "energy_above_hull_meV_per_atom": 96, "magnetic_order": "none"}, "notes_on_the_results": {"notes": ["The conductivity isn't settled, since at 300 K the calculated widths of its phonons are on average 42.0% of their frequencies, counting none as over 100%, and we trust this perturbation theory only up to 8%. Without four-phonon scattering, whose calculated rates are unsure once they are so high, the mean width would be 21.7%. The fitted force constants give no imaginary phonon.", "The solution itself came to 0.49 W/(m K), as a mean over directions. That and the figures below may be far off, and count as no values. In our tests, crystals that were too anharmonic mostly came out at 0.4 to 0.9 times their measured conductivities, but CuI at 4 times. The force constants were fitted to the forces in 150 randomly displaced supercells, with Born charges found by perturbation theory with r²SCAN.", "By direction, the solution came to 0.54 W/(m K) in the plane of a and b, and 0.38 along c.", "The heat capacity is 1.82 MJ/(m³ K). In displacements as large as classical thermal motion's, the cubic forces are 21% of the harmonic ones. The strongest bonds set that figure, which says little of a loosely held atom. Over all the modes, most of which carry little heat, the phonons' widths are on average 42.0% of their frequencies, and would be 21.7% without four-phonon scattering. Four-phonon collisions make 29% of the scattering of those that carry the heat.", "Half of the heat is carried by phonons below 165 cm⁻¹, and nine tenths below 328, in a spectrum that reaches 384. Half is carried by free paths of over 0.46 nm, in modes that hold 6.8% of the heat capacity. Half is carried by phonons that are faster than 2.3 km/s, and half by those that live longer than 0.21 ps. These medians follow whichever modes still carry the heat, so more scattering can raise them.", "By frequency, in steps of 50 cm⁻¹ from zero, the shares of the heat are 12, 15, 19, 6, 4, 19 and 23%, with 2% above 350. By branch, counted from the lowest at each wavevector, the first 6 carry 5, 2, 9, 10, 9 and 7%, and the other 6 together 58%.", "These are the 8 modes with the largest shares of the heat on this mesh of 3,971 wavevectors, each with its number of equivalent wavevectors, its frequency, speed and lifetime, and their joint share: branch 3 at q = (0, 0, 1/11), ×2, 22 cm⁻¹, 5.2 km/s, 4.7 ps, 2.2%; branch 3 at q = (1/19, 0, 0), ×6, 23 cm⁻¹, 3.7 km/s, 1.5 ps, 1.4%; branch 1 at q = (1/19, 0, 0), ×6, 7 cm⁻¹, 1.4 km/s, 8.5 ps, 1.1%; branch 11 at q = (1/19, 0, 1/11), ×6, 302 cm⁻¹, 11 km/s, 0.30 ps, 1.1%; branch 11 at q = (0, 1/19, 1/11), ×6, 301 cm⁻¹, 9.9 km/s, 0.28 ps, 0.9%; branch 3 at q = (0, 1/19, 1/11), ×6, 28 cm⁻¹, 3.7 km/s, 0.96 ps, 0.7%; branch 3 at q = (1/19, 0, 1/11), ×6, 27 cm⁻¹, 3.5 km/s, 0.88 ps, 0.6%; branch 11 at q = (1/19, 1/19, 2/11), ×12, 297 cm⁻¹, 5.2 km/s, 0.28 ps, 0.5%. The modes nearest Γ also stand for the longer waves that the mesh misses, so their shares, and those of the lowest frequencies, depend on the mesh. The four-phonon rates are sampled at random, so the lifetime and share of a mode that is scattered mostly that way can be far off.", "It would be 84% higher without four-phonon scattering, the same with one isotope of each element, and the same by relaxation times, which treat every collision as resisting the flow. The rise without four-phonon scattering is more than those collisions' share suggests, partly since it rests on modes with little other scattering, which are sampled coarsely. Tunnelling between modes gives 55% of it, or 0.27 W/(m K), which is left out of the shares of the heat above. In grains of 100 nm, whose walls scatter every phonon, it is 0.49 W/(m K), or 100% as much. That includes 0.27 W/(m K) of tunnelling, which was calculated again with the walls' scattering added to the modes' widths. Of the heat in those grains, tunnelling aside, half is carried below 166 cm⁻¹ and nine tenths below 328, and the lowest three branches carry 15%. With tunnelling, the conductivity within such a grain is 0.54 W/(m K) along a, 0.54 along b and 0.37 along c. Tunnelling isn't calculated again for the mean values without four-phonon scattering and with one isotope of each element, but is held at 0.27 W/(m K).", "By the fitted force constants, the lowest optical mode at Γ is 42 cm⁻¹, moving the atoms mostly perpendicular to c, with 63% of its kinetic energy on Ag and 33% on Se (18% on Se2 and 15% on Se1); and the lowest mode of the waves that double the cell, at L, is 12 cm⁻¹, moving the atoms mostly perpendicular to c, with 95% of its kinetic energy on Ag. Under 40 cm⁻¹ the fit can be off by tens of cm⁻¹, and can hide a weak instability. A mode can be low because its atoms are heavy, so these shares needn't show which atom is held most loosely.", "At 300 K its phonons are strongly damped. Heat then also shifts their frequencies, which is left out, and can change the value by a third or more.", "A separate calculation of its harmonic spectrum, by frozen waves, found no imaginary mode at its own wavevectors.", "The remaining notes are on the crystal's structure and ground state.", "The crystal lies 96 meV per atom above another structure of this formula, a measured one (COD 1509160) in space group I-42d."]}, "run_times": {"this_property": ["Drawing of randomly displaced supercells: 1 s on 4 vCPUs (AMD EPYC).", "r²SCAN single point, 148 runs: from 8 s (16 atoms, 18 k-points) to 39 s (32 atoms, 12 k-points) on 4 vCPUs (AMD EPYC), summing to 49 min.", "r²SCAN single point, 6 runs: from 11 s (28 atoms, 20 k-points) to 24 s (32 atoms, 36 k-points) on 16 vCPUs (AMD EPYC), summing to 1.9 min.", "r²SCAN DFPT permittivity and Born charges with their ground state (4 atoms, 196 k-points, 600-point k-mesh for the density and further k-points of its own for the field's response): 51 s on 4 vCPUs (AMD EPYC).", "phono3py and FourPhonon, phonon Boltzmann transport with three-phonon scattering and randomly sampled four-phonon processes, after a fit of force constants to given forces (4 atoms, 3,971 three-phonon q-points): 9.3 min on 16 vCPUs (AMD EPYC).", "Together these used 6.3 vCPU-hours."]}}